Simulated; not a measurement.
{"formula": "Y5Cu2In", "space_group": "I4/mcm", "property": "relaxed structure and formation energy", "method": {"name": "r²SCAN", "program": "dft", "known_error": "On alloys and other crystals with few anions or none in our tests, it missed measured formation enthalpies by 0.05 eV per atom and volumes by 1.5% on average. Its competing phases and elements may have used any of our builds. Put on one zero, their energies agreed within 0.13 meV per atom in nine of ten, but about one magnetic run in fifty ended in another state."}, "notes": ["A learned potential took the relaxation's first steps, and DFT finished it. No distortion of lower symmetry was looked for, except any that an order of spins or orbitals brings, so the crystal may be unstable against one.", "The hull is built from a list of measured and predicted phases of these elements, in the same method. Most of those were relaxed by a learned potential and then loosely by DFT, which in a few left the potential's cell as it was.", "In our tests the cohesive energies of 22 transition metals missed by 0.4 eV per atom on average, and a compound carries its elements' errors in proportion.", "The states at the Fermi level are averaged over about 0.1 eV.", "A label such as Y1 counts that element's sites, in the structure's order.", "The formation energy is relative to hcp Y (ferromagnetic in r²SCAN, unlike the real metal; the moments lower that metal by about 40 meV per Y atom), fcc Cu and tetragonal In.", "Our list of phases has no other structure of this formula, so none was compared."], "caution": "Some of these results are doubtful; see the notes after them.", "structure": {"cell": {"a": 7.885, "c": 13.231}, "sites": [["Y", "4c", 0, 0, 0], ["Y", "16l", 0.1589, 0.6589, 0.14], ["Cu", "8h", 0.3744, 0.8744, 0], ["In", "4a", 0, 0, 0.25]], "relaxed_in": "r²SCAN", "before_relaxation": {"source": "a calculated one from the Alexandria database", "space_group": "I4/mcm", "cell": {"a": 7.917, "c": 13.189}, "sites": [["Y", "4c", 0, 0, 0], ["Y", "16l", 0.1577, 0.6577, 0.1418], ["Cu", "8h", 0.3722, 0.8722, 0], ["In", "4a", 0, 0, 0.25]]}}, "values": {"formation_energy_eV_per_atom": -0.287, "energy_above_hull_meV_per_atom": 27, "cohesive_energy_eV_per_atom": 4.14, "band_gap_eV": 0.0, "states_at_fermi_level_per_eV_per_atom": 1.06, "unenhanced_sommerfeld_coefficient_mJ_per_K2_per_mol_of_atoms": 2.51, "density_g_per_cm3": 5.54, "volume_Å3_per_atom": 25.71, "magnetic_order": "ferromagnetic", "kind_of_order_is_decided_in_this_method": false, "net_moment_μB_per_formula_unit": 1.79, "dimensions_of_bonding": 3, "is_polar": false, "nearest_neighbours_Å": {"Cu–Cu": 2.8, "Y–Cu": 2.92, "Y–In": 3.3}, "neighbours": {"Y1": "4 Cu at 3.11 Å, 2 In at 3.31 Å and 8 Y at 3.50 Å", "Y2": "3 Cu (2 at 2.92 and 1 at 3.03 Å), 2 In at 3.30 Å and 4 Y (2 at 3.50, 1 at 3.54 and 1 at 3.55 Å)", "Cu": "1 Cu at 2.80 Å and 8 Y (4 at 2.92, 2 at 3.03 and 2 at 3.11 Å)", "In": "10 Y (8 at 3.30 and 2 at 3.31 Å)"}, "lowest_mixture_of_other_formulas": [{"formula": "Y12Cu6In", "space_group": "Im-3", "share_of_atoms": 0.792, "formation_energy_eV_per_atom": -0.24, "structure_is_from": "Alexandria"}, {"formula": "Y3In2", "space_group": "I4/mcm", "share_of_atoms": 0.208, "formation_energy_eV_per_atom": -0.592, "structure_is_by_analogy": true}], "energy_above_that_mixture_meV_per_atom": 27}, "notes_on_the_results": {"notes": ["The relaxed crystal is itself among the listed phases, one from Alexandria.", "The magnetic order is undecided, since the lowest states are too close to rank with confidence. DFT often gives a metal weak moments that the real one lacks, so this one's may not be real."]}, "run_times": {"relaxation_and_ground_state": ["The learned potential PET-MAD, first guess at the structure, which DFT may not use (16 atoms): 13 s on 4 vCPUs (AMD EPYC).", "r²SCAN single point, 4 runs (16 atoms): from 21 s (75 k-points, light settings) to 62 s (75 k-points, spin-polarised, light settings) on 4 vCPUs (Intel Xeon), summing to 3.1 min.", "r²SCAN single point, 7 runs: from 12 s (16 atoms, 245 k-points) to 2.1 min (32 atoms, 64 k-points, spin-polarised, light settings) on 16 vCPUs, summing to 6.3 min.", "r²SCAN relaxation, 2 runs (16 atoms): 11 s (245 k-points, 3 steps) and 57 s (5×5×5 k-mesh, spin-polarised, 5 steps) on 16 vCPUs (Intel Xeon).", "r²SCAN single point with band energies (16 atoms, 245 k-points, bands at 70 k-points, spin-polarised): 63 s on 16 vCPUs (Intel Xeon).", "Together these used 2.5 vCPU-hours."]}}